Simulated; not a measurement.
{"material": "amorphous SiO₂/largely crystalline HfO₂ with an oxide layer of 75% Dy and 25% Sr", "family": "dipole layers between amorphous silica and largely crystalline hafnia", "design": {"dopant": "Dy", "codopant": "Sr", "share": 25}, "added_cations_1e14_per_cm2": {"Dy": 5.44, "Sr": 1.81}, "method": "Learned potentials made this structure. NEP89 quenched the two films, and PET-MAD relaxed them, and then, with every mass set to 25 u, melted the middle of the stack at 5000 K, held it at 3200 K for 4.5 ps, cooled it to 1400 K in 9 ps and then to 100 K, and relaxed it. r²SCAN in our DFT code at 500 eV (PAW, Γ point, dipole correction) then relaxed it for up to 12 steps, towards 0.12 eV/Å. Atoms tagged 0 stayed where the potentials put them, and those tagged 2 moved as one body. The undoped stacks' and crystalline oxides' values were calculated beforehand in our DFT code, with the same PAW files. A threshold shift is the vacuum step of a blank, which is the same stack with a layer of HfO₂, less this stack's. The learned potential is poor for open 4f shells, so it melted Y in place of Dy, and only the DFT relaxation tells the two apart. There Dy is trivalent, with its 4f electrons held in the core, so their levels are left out of the gap.", "check_against_measurements": "This method missed its check: for six elements, differences between mean shifts were 0.32 V off, where 0.25 was allowed and predicting no change gives 0.44. That supports a large change's direction, and not its size. The other quantities are unchecked. Measured with Dy alone, in other stacks: about −0.25 V from a 1 nm cap, of which an unknown share reached the interface (Van Elshocht et al., Journal of Vacuum Science and Technology B 27, 209, 2009). Measured with Sr alone, in other stacks: the most negative of five caps of unknown dose (Kirsch et al., Applied Physics Letters, 2008), whose shifts were 0.25 to 0.6 V in size (Sivasubramani et al., VLSI Symposium 2007).", "limits": "There is no silicon channel, gate metal or fixed charge, and the layer was put at the interface by hand. The potentials have no explicit long-range electrostatics. PET-MAD's energies favour large dipoles more than r²SCAN's do, so it probably exaggerates differences between layers. The slab's free faces can set its gap. The melt's height is fixed by an assumed volume for each oxide, which the added thickness mostly repeats.", "note": "This is one small glass. Its step scatters from glass to glass by 0.6 to 1.2 V, depending on the layer, so only the mean of many is a prediction. A state's shares are as our DFT code divides it among the atoms, and another division would give other shares.", "caution": "Some of these results are doubtful; see the notes after them.", "zero_of_the_shifts": "The blank only adds HfO₂ to HfO₂, which should shift nothing, yet its vacuum step lies 0.26 ± 0.05 V from that of the stack with no layer, for an unknown cause. So the zero of these shifts is unsure by about that much, and those from the blank were mostly more negative than the measured ones.", "threshold_shift_of_all_cells_V": {"mean": -0.654, "standard_error": 0.077, "cells": 128, "mean_from_the_stack_with_no_layer": -0.39}, "r2SCAN": {"vacuum_step_hafnia_less_silica_eV": -1.529, "slab_gap_eV": 3.935, "highest_filled_state_shares": {"O": 0.93, "Si": 0.0, "Hf": 0.01, "Dy": 0.04, "Sr": 0.01}, "lowest_empty_state_shares": {"O": 0.39, "Si": 0.0, "Hf": 0.61, "Dy": 0.0, "Sr": 0.0}, "threshold_shift_V": -0.312, "largest_force_left_eV_per_angstrom": 0.11, "dopants": {"Dy": {"effective_coordination_number": 4.84, "oxygen_bond_angstrom": 2.228, "share_of_its_oxygens_on_Si": 0.43, "share_of_its_oxygens_on_Hf": 0.48}, "Sr": {"effective_coordination_number": 4.91, "oxygen_bond_angstrom": 2.561, "share_of_its_oxygens_on_Si": 0.4, "share_of_its_oxygens_on_Hf": 0.5}}, "Si_O_Si_bridges": 44, "oxygens_on_one_Si": 8, "O_O_bonds": 0}, "structure_from_the_learned_potentials": {"cell_angstrom": [10.5, 10.5, 29.0], "elements": "O Si O Si O O Si Si O Si O Si O O O O Si O O O O Si Si O O O Si O O O O O Si O O O O Si O O O O Si O O Si Si Si O O O Si O O Si O O O O O O Si Si O O O O O Si Si Si Si O Hf O O Hf O O O Hf Hf O O O Hf O Hf O Hf O O Hf O O O O Hf O O O O O Hf Hf O O Hf Hf O O Hf Hf O Hf O O Hf O O O O O O O O Hf O Hf O Hf O O O O O O Hf O O O Hf Hf Hf Dy Dy Dy O O O Sr Dy Sr Dy O O O O O O Dy O O", "tags": "0011100001111100010101111001100101010111011010111111001101100000000000111122222221121211112122221211111121212222222221211112222111221212111121111111111111111111111", "positions_angstrom": [[10.264, 2.8, 5.301], [2.263, 7.018, 6.845], [7.172, 3.853, 13.976], [7.357, 1.062, 13.451], [3.362, 6.971, 11.297], [3.798, 2.827, 8.09], [10.419, 5.594, 7.34], [8.931, 3.667, 5.809], [3.517, 6.931, 5.842], [3.681, 7.597, 12.81], [3.892, 0.774, 9.629], [3.699, 2.383, 9.674], [8.826, 4.184, 11.894], [4.237, 8.73, 9.687], [2.628, 7.058, 8.426], [5.298, 7.05, 7.666], [6.586, 6.3, 8.258], [7.276, 9.93, 13.146], [7.691, 7.498, 8.323], [8.851, 6.524, 10.435], [1.378, 5.684, 6.662], [1.844, 10.133, 13.658], [6.289, 9.249, 12.033], [9.141, 2.523, 9.823], [0.45, 0.387, 10.663], [4.754, 1.205, 6.149], [3.985, 2.627, 6.486], [5.928, 10.349, 10.893], [2.2, 0.738, 12.515], [5.816, 10.239, 8.119], [1.142, 0.468, 5.931], [7.024, 8.114, 11.171], [9.658, 3.0, 8.371], [2.489, 8.624, 13.314], [2.437, 2.69, 5.937], [0.175, 2.448, 12.058], [10.167, 6.987, 8.117], [7.314, 6.557, 10.972], [4.737, 3.128, 10.617], [5.019, 8.556, 12.754], [7.506, 3.908, 5.023], [1.588, 8.499, 10.374], [5.013, 10.142, 9.571], [3.308, 9.922, 7.241], [8.074, 1.715, 12.13], [5.055, 7.336, 6.079], [0.529, 9.566, 9.785], [9.078, 7.52, 9.162], [6.391, 5.854, 9.823], [5.835, 1.544, 13.649], [9.531, 8.964, 9.69], [8.113, 4.881, 13.176], [1.452, 8.335, 6.337], [1.031, 9.946, 8.337], [2.959, 7.765, 9.894], [2.2, 2.454, 10.378], [5.306, 8.948, 5.855], [9.142, 5.452, 14.273], [7.05, 5.892, 12.43], [5.923, 6.235, 5.213], [10.247, 4.506, 8.523], [1.723, 9.815, 6.916], [6.281, 4.722, 5.784], [6.855, 5.044, 7.274], [4.933, 3.802, 5.856], [8.547, 2.899, 7.192], [9.44, 5.187, 6.119], [0.447, 2.175, 7.786], [0.943, 2.064, 6.216], [4.836, 10.209, 6.813], [1.34, 1.528, 11.388], [9.184, 2.676, 11.445], [9.944, 5.696, 18.162], [0.58, 9.167, 18.709], [0.602, 6.352, 23.913], [0.597, 8.794, 23.975], [9.352, 2.406, 23.552], [2.348, 6.401, 21.955], [4.098, 6.351, 23.912], [2.349, 1.154, 21.971], [2.348, 7.647, 23.544], [4.011, 3.966, 18.391], [7.788, 4.902, 16.712], [9.349, 9.126, 22.162], [6.212, 8.021, 18.755], [5.851, 2.406, 23.552], [4.149, 0.007, 20.309], [5.82, 1.396, 19.798], [0.255, 8.668, 16.722], [2.331, 6.561, 19.816], [5.846, 6.405, 21.954], [2.589, 10.489, 15.057], [0.601, 4.989, 22.437], [2.349, 3.872, 22.155], [7.6, 8.794, 23.977], [0.6, 3.551, 23.971], [9.33, 0.195, 18.018], [9.349, 7.65, 23.545], [7.613, 0.006, 20.194], [5.77, 0.072, 18.216], [9.064, 8.255, 19.034], [5.667, 5.362, 18.312], [4.074, 2.503, 19.94], [9.556, 6.544, 19.907], [4.099, 10.241, 22.453], [0.501, 0.034, 20.264], [9.352, 6.402, 21.958], [0.66, 3.945, 18.296], [7.601, 10.242, 22.455], [5.851, 3.877, 22.158], [7.601, 1.109, 23.93], [2.35, 2.404, 23.553], [0.599, 10.241, 22.454], [9.353, 3.872, 22.153], [7.603, 4.988, 22.434], [0.603, 1.107, 23.929], [4.098, 8.792, 23.973], [9.279, 1.447, 19.729], [4.101, 1.106, 23.928], [7.582, 2.581, 20.047], [4.047, 5.208, 20.288], [0.633, 5.176, 20.311], [2.353, 2.68, 18.087], [5.851, 9.13, 22.165], [7.603, 3.551, 23.968], [5.85, 1.158, 21.971], [5.849, 7.648, 23.544], [2.325, 5.23, 18.299], [7.565, 9.415, 18.29], [2.274, 7.968, 18.267], [4.099, 4.988, 22.436], [2.348, 9.127, 22.162], [7.638, 5.503, 20.128], [9.35, 1.153, 21.972], [0.698, 7.757, 20.191], [7.598, 6.354, 23.908], [2.37, 10.414, 18.369], [2.335, 1.39, 19.762], [4.066, 4.164, 16.403], [0.416, 4.081, 16.205], [4.099, 3.549, 23.969], [7.397, 4.065, 18.513], [4.125, 9.172, 18.604], [5.666, 6.524, 19.917], [5.216, 3.429, 12.669], [9.414, 10.031, 15.62], [2.565, 4.776, 15.02], [4.037, 7.743, 20.06], [3.5, 3.292, 13.798], [0.53, 2.506, 19.815], [4.242, 1.691, 15.556], [8.853, 3.411, 15.632], [5.955, 6.713, 16.182], [2.39, 8.381, 15.912], [8.288, 1.306, 14.798], [1.402, 6.579, 15.375], [7.884, 8.678, 16.41], [5.87, 2.797, 18.157], [9.155, 2.975, 18.038], [3.88, 6.468, 13.954], [9.976, 6.456, 16.121], [4.38, 8.489, 16.739], [0.284, 9.894, 13.978]]}, "structure_after_r2SCAN": {"cell_angstrom": [10.5, 10.5, 29.0], "elements": "O Si O Si O O Si Si O Si O Si O O O O Si O O O O Si Si O O O Si O O O O O Si O O O O Si O O O O Si O O Si Si Si O O O Si O O Si O O O O O O Si Si O O O O O Si Si Si Si O Hf O O Hf O O O Hf Hf O O O Hf O Hf O Hf O O Hf O O O O Hf O O O O O Hf Hf O O Hf Hf O O Hf Hf O Hf O O Hf O O O O O O O O Hf O Hf O Hf O O O O O O Hf O O O Hf Hf Hf Dy Dy Dy O O O Sr Dy Sr Dy O O O O O O Dy O O", "tags": "0011100001111100010101111001100101010111011010111111001101100000000000111122222221121211112122221211111121212222222221211112222111221212111121111111111111111111111", "positions_angstrom": [[10.264, 2.8, 5.301], [2.263, 7.018, 6.845], [7.052, 3.886, 13.893], [7.31, 1.011, 13.362], [3.389, 6.842, 11.158], [3.798, 2.827, 8.09], [10.419, 5.594, 7.34], [8.931, 3.667, 5.809], [3.517, 6.931, 5.842], [3.689, 7.447, 12.659], [3.872, 0.768, 9.615], [3.69, 2.377, 9.656], [8.736, 4.105, 11.812], [4.238, 8.726, 9.68], [2.628, 7.058, 8.426], [5.298, 7.05, 7.666], [6.586, 6.3, 8.258], [7.22, 9.875, 13.128], [7.691, 7.498, 8.323], [8.865, 6.5, 10.412], [1.378, 5.684, 6.662], [1.821, 9.97, 13.429], [6.266, 9.196, 11.99], [9.132, 2.475, 9.79], [0.438, 0.414, 10.608], [4.754, 1.205, 6.149], [3.985, 2.627, 6.486], [5.891, 10.331, 10.897], [2.256, 0.645, 12.38], [5.816, 10.239, 8.119], [1.142, 0.468, 5.931], [7.064, 8.131, 11.102], [9.658, 3.0, 8.371], [2.468, 8.452, 13.107], [2.437, 2.69, 5.937], [0.167, 2.424, 12.035], [10.167, 6.987, 8.117], [7.33, 6.568, 10.935], [4.764, 3.113, 10.562], [5.019, 8.414, 12.671], [7.506, 3.908, 5.023], [1.612, 8.51, 10.376], [4.998, 10.144, 9.559], [3.308, 9.922, 7.241], [8.08, 1.618, 12.057], [5.055, 7.336, 6.079], [0.533, 9.561, 9.783], [9.082, 7.52, 9.156], [6.391, 5.848, 9.816], [5.798, 1.516, 13.535], [9.542, 8.949, 9.705], [8.065, 4.838, 13.087], [1.452, 8.335, 6.337], [1.031, 9.946, 8.337], [2.961, 7.761, 9.859], [2.195, 2.477, 10.354], [5.306, 8.948, 5.855], [9.172, 5.323, 14.141], [7.076, 5.946, 12.407], [5.923, 6.235, 5.213], [10.247, 4.506, 8.523], [1.723, 9.815, 6.916], [6.281, 4.722, 5.784], [6.855, 5.044, 7.274], [4.933, 3.802, 5.856], [8.547, 2.899, 7.192], [9.44, 5.187, 6.119], [0.447, 2.175, 7.786], [0.943, 2.064, 6.216], [4.836, 10.209, 6.813], [1.353, 1.52, 11.349], [9.172, 2.609, 11.401], [10.147, 5.407, 17.722], [0.678, 8.889, 18.325], [0.685, 6.041, 23.496], [0.68, 8.482, 23.558], [9.435, 2.095, 23.135], [2.431, 6.09, 21.537], [4.18, 6.04, 23.494], [2.432, 0.842, 21.553], [2.431, 7.336, 23.126], [4.107, 3.684, 18.051], [7.885, 4.773, 16.491], [9.431, 8.815, 21.744], [6.339, 7.797, 18.493], [5.934, 2.094, 23.135], [4.257, -0.302, 19.902], [5.896, 1.077, 19.386], [0.371, 8.601, 16.326], [2.384, 6.255, 19.4], [5.928, 6.094, 21.537], [2.496, 10.238, 14.871], [0.684, 4.677, 22.019], [2.432, 3.56, 21.738], [7.683, 8.483, 23.559], [0.682, 3.239, 23.554], [9.38, -0.041, 17.657], [9.432, 7.338, 23.128], [7.709, -0.309, 19.773], [5.848, -0.226, 17.773], [9.178, 7.871, 18.451], [5.734, 5.073, 17.952], [4.173, 2.204, 19.589], [9.653, 6.218, 19.471], [4.182, 9.929, 22.035], [0.592, -0.262, 19.863], [9.435, 6.09, 21.54], [0.771, 3.609, 17.885], [7.683, 9.93, 22.038], [5.934, 3.565, 21.74], [7.683, 0.797, 23.512], [2.433, 2.092, 23.136], [0.682, 9.929, 22.036], [9.436, 3.56, 21.736], [7.686, 4.677, 22.017], [0.686, 0.795, 23.512], [4.18, 8.481, 23.556], [9.355, 1.171, 19.342], [4.183, 0.795, 23.511], [7.64, 2.276, 19.676], [4.106, 4.907, 19.882], [0.711, 4.865, 19.906], [2.523, 2.348, 17.682], [5.933, 8.819, 21.748], [7.686, 3.24, 23.55], [5.933, 0.846, 21.553], [5.931, 7.337, 23.126], [2.407, 4.915, 17.875], [7.654, 9.142, 17.863], [2.31, 7.662, 17.874], [4.182, 4.676, 22.019], [2.431, 8.815, 21.745], [7.727, 5.202, 19.735], [9.433, 0.841, 21.554], [0.747, 7.455, 19.801], [7.68, 6.042, 23.49], [2.495, 10.104, 17.979], [2.453, 1.073, 19.363], [4.174, 4.018, 16.042], [0.63, 3.462, 15.852], [4.182, 3.238, 23.552], [7.438, 3.776, 18.174], [4.234, 8.848, 18.184], [5.741, 6.252, 19.524], [5.114, 3.394, 12.615], [9.496, 9.966, 15.281], [2.398, 4.527, 14.87], [4.09, 7.426, 19.634], [3.322, 3.108, 13.566], [0.645, 2.184, 19.384], [4.081, 1.479, 15.335], [8.993, 3.295, 15.391], [5.782, 6.021, 15.64], [2.431, 8.038, 15.561], [8.274, 1.269, 14.671], [1.204, 6.323, 15.196], [8.105, 8.446, 15.984], [5.92, 2.502, 17.768], [9.218, 2.751, 17.692], [3.82, 6.301, 13.798], [9.719, 6.599, 15.942], [4.465, 8.035, 16.394], [0.235, 9.802, 13.561]]}, "notes_on_the_results": {"known_limit": "Where our DFT code holds a lanthanide's 4f shell in the core, it uses pslibrary's PAW files with an added f projector. That projector was set by agreement with VASP, so a repeat in VASP isn't wholly independent. "}, "run_times": ["melt and quench of 2 cells with the learned potential PET-MAD, 64 runs (163 atoms): 3,008 to 5,317 s each on 4 vCPUs (AMD EPYC, Intel Xeon).", "r²SCAN relaxation in our DFT code, 128 runs (163 atoms): 132 to 800 s each on 16 vCPUs (AMD EPYC, Intel Xeon).", "HSE06 single point in our DFT code, 4 runs (163 atoms): 485 to 1,202 s each on 16 vCPUs (AMD EPYC, Intel Xeon)."]}